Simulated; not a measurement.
{"formula": "LaPdBi2", "space_group": "P4/nmm", "property": "electric field gradients and quadrupole couplings", "method": {"name": "r²SCAN+rVV10", "program": "our DFT code", "known_error": "In our tests on 74 crystals, 83 quadrupole couplings of various elements lay typically 10% from the measured ones, and within 25% four times in five, though small ones can be far off."}, "notes": ["The gradients are for atoms at rest. Vzz is the tensor's principal value of largest size. A coupling is the size of eQVzz/h, for the isotope's tabulated quadrupole moment Q (Stone, IAEA, INDC(NDS)-0833, 2021, and for Bi arXiv:2503.19488). A site's number counts its element's sites in the structure's order. The gradients are calculated with harder PAW data than usual, which can change the gradients at elements other than Bi by about a tenth.", "Spin–orbit coupling is left out, which can move the gradients at and beside Bi. In our tests it moved some heavy elements' by next to nothing, and Bi's in Bi₂Se₃ by over half.", "The gradient at Pd is what is left of large parts that cancel. In our repeats of gradients over 0.3 × 10²¹ V/m² that passed our other checks, our DFT code's and VASP's sizes differed by over a quarter at 3 of 36 sites of Pd and 12 of 55 of Pt."], "caution": "Some of these results are doubtful; see the notes after them.", "structure": {"origin_choice": 2, "cell": {"a": 4.667, "c": 9.945}, "sites": [["La", "2c", 0.25, 0.25, 0.2356], ["Pd", "2a", 0.75, 0.25, 0], ["Bi", "2b", 0.75, 0.25, 0.5], ["Bi", "2c", 0.25, 0.25, 0.8461]], "relaxed_in": "r²SCAN+rVV10", "starting_structure": "a calculated one from the Alexandria database"}, "values": {"sites": {"La": {"Vzz_1e21_V_per_m2": -2.73, "asymmetry": 0.0, "isotope": "139La", "quadrupole_coupling_size_MHz": 13.6, "highest_NQR_line_MHz": 2.92}, "Pd": {"Vzz_1e21_V_per_m2": 2.66, "asymmetry": 0.0, "isotope": "105Pd", "quadrupole_coupling_size_MHz": 42.5, "highest_NQR_line_MHz": 12.8}, "Bi1": {"Vzz_1e21_V_per_m2": -78.2, "asymmetry": 0.0, "Vzz_axis": "along c", "isotope": "209Bi", "quadrupole_coupling_size_MHz": 798, "highest_NQR_line_MHz": 133}, "Bi2": {"Vzz_1e21_V_per_m2": 31.1, "asymmetry": 0.0, "Vzz_axis": "along c", "isotope": "209Bi", "quadrupole_coupling_size_MHz": 317, "highest_NQR_line_MHz": 52.8}}}, "ground_state": {"method": "r²SCAN+rVV10", "program": "our DFT code", "energy_above_hull_meV_per_atom": 4, "magnetic_order": "none"}, "notes_on_the_results": {"notes": ["By Löwdin's projections, Bi1's p orbital along the axis of Vzz holds 1.33 electrons, and the two across it 0.99 each on average; Bi2's p orbital along the axis of Vzz holds 1.10 electrons, and the two across it 1.19 each on average. These counts move charge from anions to cations, so they compare only between sites with like neighbours, and to about 0.03 electron. In our tests such counts followed large changes of a gradient, but not always those of about 10%.", "At La and Pd, a coarser mesh of k-points may change the gradient by up to a quarter, or by 0.04 × 10²¹ V/m² where it is small."]}, "run_times": {"this_property": ["Our DFT code, r²SCAN+rVV10 single point with electric field gradients, 2 runs (8 atoms, 800 eV cutoff): 36 s (968 k-points) and 64 s (1,960 k-points) on 16 vCPUs (AMD EPYC).", "Our DFT code, r²SCAN+rVV10 single point (8 atoms, 432 k-points): 34 s on 4 vCPUs (AMD EPYC).", "Together these used 29 vCPU-minutes."]}}